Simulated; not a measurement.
{"formula": "C7H12O4", "space_group": "C2", "property": "orbital make-up of the electronic states", "method": {"name": "r²SCAN+rVV10, with Löwdin's projections of the states", "program": "our DFT code", "known_error": "In our tests on 61 crystals, our DFT code and VASP agreed within 0.05 eV on a centre and 1 point on a share nine times in ten, but another choice of orbitals often changes a share by 10 to 60% of itself, and typically moves a centre by 0.1 eV, or by 0.3 for an early metal's d and 0.7 for a metal's p."}, "notes": ["Our DFT code projects the states on free atoms' orbitals, made orthogonal by Löwdin's method, and our own script averages over energy, so counts and shares are approximate.", "A shell's centre is the mean energy of the middle 80% of its filled states, over all its element's atoms, and its marks are the means around their 10% and 90% points. Its count includes its share of the bonds, so a formally empty shell has one too.", "What a shell has below the lowest energy that is counted, as in the 2s bands of N, O and F, is left out, so its count can be short.", "Energies are from the valence-band top, and states are counted down to −12 eV. A shell may have gaps between its marks, so its centre is a mean and needn't be a level. Weight in a distant band can pull a mark far out, and the centre too.", "The shares of the highest filled and the lowest empty state are means over any states that are degenerate with them. Those within 0.3 eV can differ, since a flatter band nearby can outweigh that state.", "The rest of the states lies in shells that aren't named, such as most elements' outer s, or in no orbital, as between the atoms.", "The remaining notes are on the crystal's structure and ground state.", "In a crystal of molecules, the gap in r²SCAN+rVV10 was typically 35 to 45% narrower than by G₀W₀ in our tests."], "structure": {"cell": {"a": 15.519, "b": 5.363, "c": 9.408, "beta": 105.7}, "sites": [["C", "4c", 0.0609, 0, 0.341], ["C", "4c", 0.0964, 0.2913, 0.1554], ["C", "4c", 0.1231, 0.4771, 0.7077], ["C", "4c", 0.1334, 0.1561, 0.3022], ["C", "4c", 0.1772, 0.9617, 0.1046], ["C", "4c", 0.1993, 0.6293, 0.6805], ["C", "4c", 0.2087, 0.9948, 0.2718], ["H", "4c", 0.0063, 0.1202, 0.3514], ["H", "4c", 0.0239, 0.313, 0.1269], ["H", "4c", 0.033, 0.8632, 0.2545], ["H", "4c", 0.0601, 0.5754, 0.6609], ["H", "4c", 0.0867, 0.9003, 0.4447], ["H", "4c", 0.1288, 0.4688, 0.1489], ["H", "4c", 0.1192, 0.2952, 0.6546], ["H", "4c", 0.1312, 0.4471, 0.8255], ["H", "4c", 0.1611, 0.2905, 0.3899], ["H", "4c", 0.1888, 0.6591, 0.5622], ["H", "4c", 0.1973, 0.8572, 0.8456], ["H", "4c", 0.2484, 0.642, 0.3022], ["O", "4c", 0.1154, 0.1292, 0.0423], ["O", "4c", 0.2028, 0.8027, 0.0334], ["O", "4c", 0.2028, 0.8714, 0.7445], ["O", "4c", 0.215, 0.7641, 0.3445]], "relaxed_in": "r²SCAN+rVV10", "starting_structure": "a measured one from the Crystallography Open Database"}, "values": {"filled_shells": {"C 2p": {"electrons_per_atom": 2.7, "centre_eV": -4.65, "lower_mark_eV": -8.5, "upper_mark_eV": -1.9}, "H 1s": {"electrons_per_atom": 0.6, "centre_eV": -4.67, "lower_mark_eV": -9.0, "upper_mark_eV": -2.1}, "O 2p": {"electrons_per_atom": 4.6, "centre_eV": -3.79, "lower_mark_eV": -8.1, "upper_mark_eV": -0.8}}, "shares_within_0.3_eV_of_the_valence_band_top_percent": {"O 2p": 68, "C 2p": 23, "H 1s": 5, "the rest": 4}, "shares_within_0.3_eV_of_the_conduction_band_bottom_percent": {"C 2p": 55, "O 2p": 35, "H 1s": 3, "the rest": 7}, "shares_of_the_highest_filled_state_percent": {"O 2p": 65, "C 2p": 25, "H 1s": 6, "the rest": 5}, "shares_of_the_lowest_empty_state_percent": {"C 2p": 54, "O 2p": 35, "H 1s": 3, "the rest": 8}}, "ground_state": {"method": "r²SCAN+rVV10", "program": "our DFT code", "energy_above_hull_meV_per_atom": 162, "magnetic_order": "none"}, "notes_on_the_results": {"notes": ["The remaining notes are on the crystal's structure and ground state.", "Its volume ends 5% smaller than in the measured structure from which it began. The calculation leaves out thermal and zero-point expansion."]}, "run_times": {"this_property": ["Our DFT code, r²SCAN+rVV10 single point with density of states (46 atoms, 75 k-points, 726-point k-mesh for the density of states): 1.8 min on 16 vCPUs (AMD EPYC)."]}}